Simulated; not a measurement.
{"formula": "SbAsSe3", "space_group": "P2_1/m", "property": "surface energy and band edges", "of": {"face": "(0 1 2)", "termination": "half a plane of Se, with As at 0.11 Å beneath it as cut"}, "method": {"name": "r²SCAN+rVV10 on a slab, with HSE06 for the band edges that are marked so", "program": "dft", "known_error": "In our tests on ten faces, ionisation energies were on average 0.4 eV off in HSE06 and 0.8 in r²SCAN, and up to 1.1 and 1.7 too low (MgO), and seven faces' affinities 0.3 and 0.4 eV off on average, and up to 0.9 and 1.2; the surface energy is untested."}, "notes": ["The band edges are the crystal's own, and leave out the face's states in the gap.", "Layers, chains or molecules can stay where the learned potential left them, with forces under the limit, so the outer atoms' moves are unsure.", "The cut leaves half of one plane on each side, and a face that ends in a whole plane can have very different values.", "The cut breaks 4.9 As–Se (2.44 to 2.69 Å) and 4.9 Sb–Se (2.81 to 2.96 Å) bonds per nm², for the two new faces together.", "The slab is bare and stoichiometric. A learned potential (PET-OMat) chose its cut and starting positions, from which r²SCAN+rVV10 relaxed it, with its middle held. A reconstruction may have been missed.", "The values leave out spin–orbit coupling."], "caution": "Some of these results are doubtful; see the notes after them.", "structure": {"cell": {"a": 6.014, "b": 3.999, "c": 10.818, "beta": 87.35}, "sites": [["Sb", "2e", 0.2708, 0.25, 0.4328], ["As", "2e", 1.0042, 0.25, 0.8567], ["Se", "2e", 0.625, 0.25, 0.7427], ["Se", "2e", 0.764, 0.25, 1.0446], ["Se", "2e", 0.8611, 0.25, 0.3755]], "relaxed_in": "r²SCAN+rVV10", "starting_structure": "a calculated one from the Alexandria database", "slab": {"atoms": 60, "thickness_A": 19.3, "surface_cell": {"a": 6.01, "b": 13.45, "gamma": 87.9}}}, "values": {"surface_energy_J_per_m2": 0.24, "ionisation_energy_eV": 5.53, "electron_affinity_eV": 5.19, "ionisation_energy_hse06_eV": 5.65, "electron_affinity_hse06_eV": 5.08, "gap_at_face_eV": 0.23, "filled_surface_states_above_valence_top_eV": 0.11, "tensile_surface_stress_averaged_over_directions_N_per_m": -0.4, "outer_atoms_move_out_from_slab_middle_A": {"Se": 0.17}}, "ground_state": {"method": "r²SCAN+rVV10", "program": "dft", "energy_above_hull_meV_per_atom": 102, "magnetic_order": "none"}, "notes_on_the_results": {"notes": ["Relaxing forms new As–Se bonds of 2.43 Å in place of severed ones.", "It moves Se atoms by up to 2.4 Å, so the values are of a face that has rearranged, and may no longer end as it was cut.", "The surface stress isn't converged with thickness: a thinner slab gives -0.7 N/m.", "Another cut of this face gives 0.15 J/m².", "The remaining notes are on the crystal's structure and ground state.", "The crystal's relaxation moved far from the starting structure.", "Another structure of this formula, one from Alexandria in space group Pnma, lies 88 meV per atom below the crystal.", "In r²SCAN+rVV10, a gap as narrow as this crystal's is often half the real one, or less."]}, "run_times": {"this_property": ["The learned potential PET-OMat, first guess at the structure, which DFT may not use (10 atoms): 16 s on 4 vCPUs (AMD EPYC).", "The learned potential PET-OMat, screening and relaxations of candidate slabs, 3 runs (at most 128 atoms): from 76 s (1 face) to 6.2 min (14 faces) on 16 vCPUs, summing to 9.1 min.", "r²SCAN+rVV10 relaxation in a fixed cell, 6 runs (8 k-points, cell with vacuum): from 71 s (40 atoms, 10 steps) to 3.9 min (80 atoms, 14 steps) on 16 vCPUs (AMD EPYC), summing to 12 min.", "r²SCAN+rVV10 single point, 14 runs: from 9 s (10 atoms, 165 k-points) to 4.8 min (80 atoms, 32 k-points, cell with vacuum) on 16 vCPUs (AMD EPYC), summing to 14 min.", "r²SCAN+rVV10 single point with band energies, 3 runs (bands at 17 k-points, cell with vacuum): from 1.9 min (60 atoms, 15 k-points) to 3.0 min (80 atoms, 8 k-points) on 16 vCPUs (AMD EPYC), summing to 7.0 min.", "r²SCAN+rVV10 single point with band energies, 2 runs (10 atoms, bands at 1 k-point): 8 s (72 k-points) and 8 s (80 k-points) on 4 vCPUs (AMD EPYC).", "HSE06 single point with band energies (10 atoms, 72 k-points, bands at 6 k-points): 51 s on 16 vCPUs (AMD EPYC).", "HSE06 single point, 3 runs (6 k-points, cell with vacuum): from 3.1 min (40 atoms) to 6.9 min (50 atoms) on 16 vCPUs (AMD EPYC), summing to 14 min.", "Together these used 15 vCPU-hours.", "These runs were for 4 cuts of its faces together."]}}